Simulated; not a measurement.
{"formula": "Na6TeO6", "space_group": "R-3", "property": "effective masses", "method": {"name": "r²SCAN without spin–orbit coupling or phonons, as the bare bands' conductivity masses, averaged over each edge's carriers at 300 K", "program": "The DFT code and BoltzTraP2 26.3.1", "known_error": "We have no test on bands as narrow as its holes', whose masses depend strongly on the functional, and whose real carriers often hop as small polarons, while in our tests the electrons' masses of 12 semiconductors were 8% off HSE06's."}, "notes": ["A carrier's mass is the harmonic mean over directions.", "The distance to the next band is the least at one k-point, among the states within 0.1 eV of the edge.", "Coordinates of k are in the reciprocal axes of the conventional cell.", "The remaining notes are on the crystal's structure and ground state.", "The gap in r²SCAN is typically 20 to 30% too narrow, by our tests."], "structure": {"cell": {"a": 8.933, "c": 7.303}, "sites": [["Na", "18f", 0.047, 0.2621, 0.6677], ["Te", "3a", 0, 0, 0], ["O", "18f", 0.0446, 0.1969, 0.1569]], "relaxed_in": "r²SCAN", "starting_structure": "a calculated one, made by putting other elements into a structure from the Materials Project or the Crystallography Open Database and relaxing it with the learned potential PET-OMat"}, "values": {"electron_mass_mₑ": 0.42, "electron_masses_by_direction_mₑ": {"in the ab plane": 0.45, "along c": 0.38}, "electron_density_of_states_mass_mₑ": 0.42, "effective_density_of_conduction_states_at_300_K_per_cm3": 6.7e+18, "conduction_bottom_at": "Γ", "distance_to_the_next_conduction_band_eV": 2.98, "hole_mass_mₑ": 16, "hole_masses_by_direction_mₑ": {"in the ab plane": 14, "along c": 23}, "hole_density_of_states_mass_mₑ": 28, "effective_density_of_valence_states_at_300_K_per_cm3": 3.8e+21, "valence_top_at": "zone-boundary point k = (0.5, 0, 0.5)", "distance_to_the_next_valence_band_eV": 0.0}, "ground_state": {"method": "r²SCAN", "program": "dft", "energy_above_hull_meV_per_atom": 0, "magnetic_order": "none"}, "run_times": {"this_property": ["r²SCAN single point with band energies, 2 runs (13 atoms, 4×4×4 k-mesh): 7 s (bands at 28 k-points) and 10 s (bands at 59 k-points) on 4 vCPUs (AMD EPYC).", "r²SCAN single point with band energies, 4 runs (13 atoms, 4×4×4 k-mesh): from 6 s (bands at 104 k-points) to 12 s (bands at 320 k-points) on 16 vCPUs (AMD EPYC), summing to 33 s.", "BoltzTraP2, band interpolation and Boltzmann transport (13 atoms, 4 bands, 452 irreducible k-points): 23 s on 4 vCPUs (Intel Xeon).", "Together these used 11 vCPU-minutes."]}}